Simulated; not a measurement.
{"formula": "CaMg2WN4", "space_group": "Pmn2_1", "property": "refractive index and optical absorption", "method": {"name": "r²SCAN by independent particles, moved to HSE06's gap, without excitons, local fields, phonons or spin–orbit coupling", "program": "dft", "known_error": "In our tests on 54 crystals with direct gaps over 1.2 eV, it missed the refractive index measured below the gap by 3% on average, while Abbe numbers were about a quarter too high, and absorption near the edge was often only half the measured."}, "notes": ["If p, d or f levels of W form a band edge, spin–orbit coupling mixes them, which can brighten a weak or forbidden transition, though not one that parity forbids, and can shrink the spread between polarisations.", "Coordinates of k are in the reciprocal axes of the conventional cell.", "The remaining notes are on the crystal's structure and ground state.", "The gap in r²SCAN is typically 20 to 30% too narrow, by our tests."], "structure": {"cell": {"a": 7.197, "b": 5.845, "c": 5.335}, "sites": [["Ca", "2a", 0, 0.1694, 0], ["Mg", "4b", 0.2469, 0.3308, 0.4832], ["W", "2a", 0, 0.8134, 0.474], ["N", "2a", 0, 0.1323, 0.5401], ["N", "2a", 0, 0.7845, 0.1272], ["N", "4b", 0.2122, 0.6686, 0.5949]], "relaxed_in": "r²SCAN", "starting_structure": "a calculated one from the Alexandria database"}, "values": {"refractive_index_at_long_wavelengths": 2.21, "electronic_permittivity": 4.87, "refractive_index_at_589_nm": 2.28, "refractive_index_at_589_nm_by_polarisation": {"along a": 2.28, "along b": 2.28, "along c": 2.29}, "birefringence_at_long_wavelengths": 0.014, "birefringence_at_589_nm": 0.015, "abbe_number": 22, "onset_of_direct_absorption_at_1_per_μm_eV": 4.72, "onset_above_band_gap_eV": 0.33, "onset_of_direct_absorption_at_10_per_μm_eV": 4.82, "direct_absorption_at_589_nm_per_μm": 0, "efficiency_of_an_ideal_solar_cell_0.5_μm_thick_by_direct_absorption_percent": 0.0}, "ground_state": {"method": "r²SCAN", "program": "dft", "energy_above_hull_meV_per_atom": 1, "magnetic_order": "none"}, "notes_on_the_results": {"notes": ["Every transition is moved up by 0.70 eV, which makes the least direct gap 4.61 eV, as in HSE06. The band gap in HSE06 is 4.39 eV, and without phonons nothing is absorbed between the two.", "The transition across r²SCAN's least direct gap, at the zone-boundary point k = (0, 0.5, 0), is weak: its Kane energy 2|p|²/m is 0.13 eV, as a mean over polarisations (0.39 along a, 0.00 along b and 0.00 along c). The first transition at that point whose mean Kane energy is 1 eV or more lies 0.64 eV higher.", "Some polarisation reaches 1 per μm at 4.69 eV, and at 4.78 eV all of them do, a spread of 0.09 eV. By axis, it is first reached at 4.69 eV along a, 4.78 eV along b and 4.69 eV along c.", "Up to 12 eV, the mean ε₂, smoothed, has peaks of 6.2 at 5.1 eV, 6.6 at 6.4 eV and 7.8 at 7.8 eV.", "The onsets share the error of HSE06's gap. In our tests on crystals other than halides to which it gave 4 to 6 eV, HSE06 missed 14 measured band gaps by 0.4 eV on average, nearly always too narrow, and 28 edges of absorption by as much, either way."]}, "run_times": {"this_property": ["HSE06 single point with band energies (16 atoms, 36 k-points, bands at 9 k-points): 24 s on 16 vCPUs (AMD EPYC).", "r²SCAN single point with independent-particle optics, 2 runs (16 atoms, 72 k-points): 30 s (1 k-point for the optics, 49 empty bands) and 4.0 min (69 empty bands) on 4 vCPUs (AMD EPYC).", "Together these used 24 vCPU-minutes."]}}